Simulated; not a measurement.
{"formula": "LaCu2Si2", "space_group": "I4/mmm", "property": "vacancy", "of": {"defect": "Cu vacancy", "charge": 0}, "method": {"name": "r²SCAN supercell, relaxed in a fixed cell", "program": "dft", "known_error": "In 25 pure metals the vacancy's energy was 0.3 eV from the measured one on average and up to 1.1 eV off; no alloy or metallic compound was checked, and of magnetic compounds only two oxides, whose O vacancies were 0.3 and 0.9 eV too high."}, "notes": ["It is in a supercell of 50 atoms that repeats every 9.3 Å.", "In the compound the chemical potential of Cu is at most its element's, and wherever it is lower, the vacancy costs less by as much."], "caution": "The crystal's structure or ground state is in some doubt; see the notes after the results.", "values": {"formation_energy_with_its_atom_put_in_its_element_eV": 1.34, "the_same_with_no_atom_moved_eV": 1.41, "element_as": "fcc Cu (space group Fm-3m)", "change_of_net_moment_muB": 0.0}, "structure": {"cell": {"a": 4.153, "c": 9.875}, "sites": [["La", "2a", 0, 0, 0], ["Cu", "4d", 0, 0.5, 0.25], ["Si", "4e", 0, 0, 0.3765]], "relaxed_in": "r²SCAN", "starting_structure": "a calculated one from the Materials Project"}, "ground_state": {"method": "r²SCAN", "program": "dft", "energy_above_hull_meV_per_atom": 0, "magnetic_order": "none"}, "notes_on_the_results": {"notes": ["Relaxing moves the nearest atoms: 4 Si by 0.01 Å outwards.", "A learned potential (PET-OMat) gave DFT its first guess, and found no other low minimum by pushing the atoms around this vacancy.", "The remaining notes are on the crystal's structure and ground state.", "Learned potentials relaxed some other structures of this formula and put them higher, and DFT didn't calculate them, so one may still be lower."]}, "run_times": {"this_property": ["The learned potential PET-OMat, relaxations of a supercell with a vacancy (49 atoms, 1 defect position): 26 s on 16 vCPUs (AMD EPYC).", "r²SCAN relaxation in a fixed cell, 2 runs (3×3×3 k-mesh, 4 steps): 44 s (50 atoms) and 47 s (49 atoms) on 16 vCPUs (AMD EPYC).", "r²SCAN single point, 5 runs: from 23 s (5 atoms, 1,750 k-points) to 3.5 min (49 atoms, 175 k-points) on 16 vCPUs (AMD EPYC), summing to 7.2 min.", "r²SCAN single point (5 atoms, 270 k-points): 13 s on 4 vCPUs (Intel Xeon).", "Together these used 2.5 vCPU-hours.", "Its runs, timed or not, include those on the perfect crystal, but not any shared ones behind its element's energy."]}}